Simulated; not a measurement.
{"formula": "ZrNi2Au", "space_group": "I-4m2", "property": "electric field gradients and quadrupole couplings", "method": {"name": "r²SCAN", "program": "our DFT code", "known_error": "These runs use's own PAW data, which differ from the ground state's."}, "notes": ["The gradients are for atoms at rest. Vzz is the tensor's principal value of largest size. A coupling is the size of eQVzz/h, for the isotope's tabulated quadrupole moment Q (Stone, IAEA, INDC(NDS)-0833, 2021). A site's number counts its element's sites in the structure's order.", "Spin–orbit coupling is left out, which can move the gradients at and beside Au. In our tests it moved some heavy elements' by next to nothing, and Bi's in Bi₂Se₃ by over half."], "caution": "Some of these results are doubtful; see the notes after them.", "structure": {"cell": {"a": 3.764, "c": 8.264}, "sites": [["Zr", "2a", 0, 0, 0], ["Ni", "2b", 0, 0, 0.5], ["Ni", "2c", 0, 0.5, 0.25], ["Au", "2d", 0, 0.5, 0.75]], "relaxed_in": "r²SCAN", "starting_structure": "a calculated one from the Alexandria database"}, "values": {"sites": {"Zr": {"Vzz_1e21_V_per_m2": -2.02, "asymmetry": 0.0, "isotope": "91Zr", "quadrupole_coupling_size_MHz": 8.61, "highest_NQR_line_MHz": 2.58}, "Ni1": {"Vzz_1e21_V_per_m2": -5.86, "asymmetry": 0.0, "isotope": "61Ni", "quadrupole_coupling_size_MHz": 22.9, "highest_NQR_line_MHz": 11.5}, "Ni2": {"Vzz_1e21_V_per_m2": -0.46, "asymmetry": 0.0, "isotope": "61Ni", "quadrupole_coupling_size_MHz": 1.8, "highest_NQR_line_MHz": 0.898}, "Au": {"Vzz_1e21_V_per_m2": -0.46, "asymmetry": 0.0, "Vzz_axis": "along c", "isotope": "197Au", "quadrupole_coupling_size_MHz": 6.05, "highest_NQR_line_MHz": 3.03}}}, "ground_state": {"method": "r²SCAN", "program": "our DFT code", "energy_above_hull_meV_per_atom": 79, "magnetic_order": "none"}, "notes_on_the_results": {"notes": ["By Löwdin's projections in our DFT code, Au's d orbitals hold 9.52 electrons, and dxy + dx²−y² − (dxz + dyz)/2 − dz² is +0.03, with z along the axis of Vzz. These counts move charge from anions to cations, so they compare only between sites with like neighbours, and to about 0.03 electron. A positive imbalance makes Vzz more positive, but uneven p orbitals, which aren't counted, often outweigh it.", "The gradient at Au is less sure than the known error says. Those of linear gold(I) were 11 to 38% too small, and those of square-planar gold(III) up to 1.9 mm/s off, most of all where the measured one is near zero.", "The gradient at Ni1 and Ni2 is less sure than the known error says. In our repeats of gradients over 0.3 × 10²¹ V/m² that passed our other checks, our DFT code's and VASP's sizes differed by over a quarter at 17 of 48 sites of Ni, against 4% of the sites of most other elements.", "At Zr, Ni1 and Ni2, a coarser mesh of k-points may change the gradient by up to a quarter, or by 0.04 × 10²¹ V/m² where it is small."]}, "run_times": {"this_property": ["Our DFT code, r²SCAN single point with electric field gradients (4 atoms, 18,000 k-points): 4.8 min on 4 vCPUs (Intel Xeon).", "Our DFT code, r²SCAN single point with electric field gradients on a coarser k-mesh as a check (4 atoms, 6,912 k-points): 54 s on 4 vCPUs (Intel Xeon).", "Our DFT code, r²SCAN single point (4 atoms, 3,888 k-points): 25 s on 4 vCPUs (AMD EPYC).", "Together these used 25 vCPU-minutes."]}}